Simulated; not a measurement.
{"formula": "SrSnF4", "space_group": "P4/nmm", "property": "effective masses", "method": {"name": "r²SCAN+rVV10 without spin–orbit coupling or phonons, as the bare bands' conductivity masses, averaged over each edge's carriers at 300 K", "program": "The DFT code and BoltzTraP2 26.3.1", "known_error": "In our tests against HSE06 with spin–orbit coupling, r²SCAN's mean masses were 8% off for the electrons of 12 semiconductors and 13% off for the holes of nine, which were mostly too light."}, "notes": ["A carrier's mass is the harmonic mean over directions.", "The distance to the next band is the least at one k-point, among the states within 0.1 eV of the edge.", "Spin–orbit coupling on its heavy atoms can change the masses markedly.", "Coordinates of k are in the reciprocal axes of the conventional cell.", "The remaining notes are on the crystal's structure and ground state.", "The gap of a halide in r²SCAN+rVV10 is typically 25 to 35% too narrow, by our tests."], "caution": "The crystal's structure or ground state is in some doubt; see the notes after the results.", "structure": {"origin_choice": 2, "cell": {"a": 4.232, "c": 10.268}, "sites": [["Sr", "2c", 0.25, 0.25, 0.1224], ["Sn", "2c", 0.25, 0.25, 0.628], ["F", "2a", 0.75, 0.25, 0], ["F", "2c", 0.25, 0.25, 0.8291], ["F", "4f", 0.75, 0.25, 0.303]], "relaxed_in": "r²SCAN+rVV10", "starting_structure": "a calculated one from the Materials Cloud three-dimensional crystals database, as copied in the data set Massive Atomic Diversity"}, "values": {"electron_mass_mₑ": 0.67, "electron_masses_by_direction_mₑ": {"in the ab plane": 0.45, "along c": 47}, "electron_density_of_states_mass_mₑ": 2.2, "effective_density_of_conduction_states_at_300_K_per_cm3": 7.9e+19, "conduction_bottom_at": "M", "distance_to_the_next_conduction_band_eV": 0.0, "hole_mass_mₑ": 2.9, "hole_masses_by_direction_mₑ": {"in the ab plane": 2.0, "along c": 23}, "hole_density_of_states_mass_mₑ": 8.8, "effective_density_of_valence_states_at_300_K_per_cm3": 6.5e+20, "valence_top_at": "near k = (0.2, 0.2, 0.05)", "distance_to_the_next_valence_band_eV": 0.68}, "ground_state": {"method": "r²SCAN+rVV10", "program": "dft", "energy_above_hull_meV_per_atom": 15, "magnetic_order": "none"}, "notes_on_the_results": {"notes": ["Two bands meet at the conduction bottom.", "The remaining notes are on the crystal's structure and ground state.", "Learned potentials relaxed some other structures of this formula and put them higher, and DFT didn't calculate them, so one may still be lower."]}, "run_times": {"this_property": ["r²SCAN+rVV10 single point with band energies, 2 runs (12 atoms, 64 k-points): 6 s (bands at 40 k-points) and 6 s (bands at 2 k-points) on 4 vCPUs (AMD EPYC).", "r²SCAN+rVV10 single point with band energies, 5 runs (12 atoms, 64 k-points): from 6 s (bands at 228 k-points) to 18 s (bands at 320 k-points) on 16 vCPUs, summing to 56 s.", "BoltzTraP2, band interpolation and Boltzmann transport (12 atoms, 4 bands, 719 irreducible k-points): 18 s on 4 vCPUs (AMD EPYC).", "Together these used 17 vCPU-minutes."]}}